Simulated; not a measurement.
{"formula": "YSc2Pt", "space_group": "Cmcm", "property": "Bader charges", "method": {"name": "r²SCAN, with Bader's analysis of the density", "program": "our DFT code", "known_error": "In our tests on over 100 crystals, our DFT code's and VASP's mean charges of an element differed by 0.01 e in the median, and by about 0.3 e at most, in perchlorates, where our DFT code's match a calculation with all the electrons."}, "notes": ["A Bader charge is not an oxidation state: in a salt it's usually smaller, and in an alloy it also counts how the atoms share the space.", "Our own script averages the atoms' charges, and gives any maximum of the density on a bond between two like atoms of a non-metal or metalloid to those atoms.", "Electrons between the atoms, as in an electride, count as an atom's unless the density has a maximum there.", "The values leave out spin–orbit coupling."], "structure": {"cell": {"a": 4.506, "b": 11.365, "c": 7.464}, "sites": [["Y", "4c", 0, 0.0516, 0.25], ["Sc", "8f", 0, 0.3434, 0.0449], ["Pt", "4c", 0, 0.799, 0.25]], "relaxed_in": "r²SCAN", "starting_structure": "a calculated one from the Alexandria database"}, "values": {"mean_charges_e": {"Y": 1.3, "Sc": 1.05, "Pt": -3.4}, "mean_basin_volumes_Å3": {"Y": 21.0, "Sc": 16.9, "Pt": 40.8}}, "ground_state": {"method": "r²SCAN", "program": "our DFT code", "energy_above_hull_meV_per_atom": 44, "magnetic_order": "none"}, "run_times": {"this_property": ["Our DFT code, r²SCAN single point with Bader charges (8 atoms, 540 k-points): 33 s on 4 vCPUs (AMD EPYC)."]}}